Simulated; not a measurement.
{"formula": "RuO2", "space_group": "Pa-3", "property": "surface energy and work function", "of": {"face": "(1 1 1)", "termination": "3 O, with O at 0.84 Å beneath it as cut"}, "method": {"name": "r²SCAN on a slab", "program": "dft", "known_error": "In our r²SCAN tests on four faces of Fe and Ni, work functions were 0.25 to 1.0 eV too low, and Fe's mean surface energy matched measurement; other magnets' are untested."}, "notes": ["Those differ slightly, which adds to the error of any difference between the runs, and can by itself fail a check.", "The slab was started in the crystal's magnetic order, and no other was tried at the face.", "The surface stress is rough: in our test on one face of a metal, it went from 0.8 to 1.9 N/m with the mesh and the thickness.", "The moments are sizes, for each element's outermost atoms, however deep those lie. Each is within a sphere whose radius is about 0.4 of its atom's shortest bond, so a change in that bond at the face changes the value by that alone.", "The cut breaks 14.7 Ru–O (1.98 to 1.99 Å) bonds per nm², for the two new faces together.", "The slab is bare and stoichiometric. A learned potential (PET-OMat) chose its cut and starting positions, from which r²SCAN relaxed it. A reconstruction may have been missed, and no other thickness was tried.", "The remaining notes are on the crystal's structure and ground state.", "A real form can lie above another if it is made at high pressure or temperature. DFT can also misrank two forms, as r²SCAN puts rutile above anatase, and hcp Co above bcc.", "Without a U, r²SCAN can turn an insulating oxide or halide with moments into a metal.", "r²SCAN can give a metal moments that are too large, or that the real one lacks, and can choose the wrong order."], "caution": "The crystal's structure or ground state is in some doubt; see the notes after the results.", "values": {"surface_energy_J_per_m2": 1.46, "work_function_eV": 5.67, "tensile_surface_stress_averaged_over_directions_N_per_m": 1.3, "outer_atoms_move_out_from_slab_middle_A": {"O": -0.08}, "moment_within_spheres_of_topmost_atoms_μB": {"Ru": 0.69}, "their_moment_within_spheres_in_the_crystal_μB": {"Ru": 0.57}}, "measured": ["Measured on RuO2 (P42/mnm): work function 4.8 eV.", "Measured on RuO2 (tetragonal, P42/mnm): work function 5.2 eV.", "Measured on RuO2 (P42/mnm): work function 5.1 eV."], "structure": {"cell": {"a": 4.848}, "sites": [["Ru", "4a", 0, 0, 0], ["O", "8c", 0.3503, 0.3503, 0.3503]], "relaxed_in": "r²SCAN", "starting_structure": "a calculated one from the Materials Project", "slab": {"atoms": 48, "thickness_A": 11.2, "surface_cell": {"a": 6.85, "b": 6.86, "gamma": 119.9}}}, "ground_state": {"method": "r²SCAN", "program": "dft", "energy_above_hull_meV_per_atom": 74, "magnetic_order": "antiferromagnetic"}, "notes_on_the_results": {"notes": ["The remaining notes are on the crystal's structure and ground state.", "The crystal lies 74 meV per atom above another structure of this formula, a measured one (COD 9007541) in space group P4_2/mnm.", "The ground state leaves out spin–orbit coupling, which is strong on Ru, and can change or remove the moments, and with them the order and any gap."]}, "run_times": {"this_property": ["The learned potential PET-OMat, first guess at the structure, which DFT may not use (12 atoms): 11 s on 4 vCPUs (Intel Xeon).", "The learned potential PET-OMat, screening and relaxations of candidate slabs, 3 runs (at most 96 atoms): from 76 s (1 face) to 2.9 min (8 faces) on 16 vCPUs (AMD EPYC), summing to 5.8 min.", "r²SCAN relaxation in a fixed cell, 3 runs (spin-polarised, cell with vacuum): from 90 s (48 atoms, 36 k-points, 5 steps) to 3.6 min (36 atoms, 64 k-points, 4 steps) on 16 vCPUs, summing to 7.5 min.", "r²SCAN single point, 3 runs (spin-polarised): from 5 s (12 atoms, 2,016 k-points) to 7 s (48 atoms, 64 k-points, cell with vacuum) on one H100 GPU, summing to 17 s.", "r²SCAN single point, 2 runs (spin-polarised): 39 s (12 atoms, 1,824 k-points) and 2.9 min (36 atoms, 96 k-points, cell with vacuum) on 16 vCPUs (AMD EPYC).", "r²SCAN single point (36 atoms, 144 k-points, spin-polarised, cell with vacuum): 12 min on 16 vCPUs (AMD EPYC).", "Together these used 7.6 vCPU-hours and 17 s of an H100.", "These runs were for 3 cuts of its faces together."]}}